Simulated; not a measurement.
{"formula": "BaCa5Ag6", "space_group": "Cmmm", "property": "electric field gradients and quadrupole couplings", "method": {"name": "r²SCAN", "program": "dft", "known_error": "In our tests on 74 crystals, 83 quadrupole couplings of various elements lay typically 10% from the measured ones, and within 25% four times in five, though small ones can be far off."}, "notes": ["The gradients are for atoms at rest. Vzz is the tensor's principal value of largest size. A coupling is the size of eQVzz/h, for the isotope's tabulated quadrupole moment Q (Stone, IAEA, INDC(NDS)-0833, 2021). A site's number counts its element's sites in the structure's order."], "caution": "Some of these results are doubtful; see the notes after them.", "values": {"sites": {"Ba": {"Vzz_1e21_V_per_m2": -1.08, "asymmetry": 0.48, "Vzz_axis": "along a", "isotope": "137Ba", "quadrupole_coupling_size_MHz": 6.16, "highest_NQR_line_MHz": 3.2}, "Ca1": {"Vzz_1e21_V_per_m2": 2.25, "asymmetry": 0.15, "isotope": "43Ca", "quadrupole_coupling_size_MHz": 2.22, "highest_NQR_line_MHz": 0.474}, "Ca2": {"Vzz_1e21_V_per_m2": -0.95, "asymmetry": 0.03, "isotope": "43Ca", "quadrupole_coupling_size_MHz": 0.941, "highest_NQR_line_MHz": 0.202}, "Ca3": {"Vzz_1e21_V_per_m2": 0.35, "asymmetry": 0.01, "isotope": "43Ca", "quadrupole_coupling_size_MHz": 0.347, "highest_NQR_line_MHz": 0.074}, "Ag1": {"Vzz_1e21_V_per_m2": 3.66, "asymmetry": 0.76}, "Ag2": {"Vzz_1e21_V_per_m2": 3.38, "asymmetry": 0.18}}}, "structure": {"cell": {"a": 5.328, "b": 16.027, "c": 7.449}, "sites": [["Ba", "2a", 0, 0, 0], ["Ca", "2d", 0, 0, 0.5], ["Ca", "4i", 0, 0.33, 0], ["Ca", "4j", 0, 0.3341, 0.5], ["Ag", "4l", 0, 0.5, 0.2772], ["Ag", "8n", 0, 0.1741, 0.2656]], "relaxed_in": "r²SCAN", "starting_structure": "a calculated one from the Alexandria database"}, "ground_state": {"method": "r²SCAN", "program": "dft", "energy_above_hull_meV_per_atom": 51, "magnetic_order": "none"}, "notes_on_the_results": {"notes": ["At Ba, a coarser mesh of k-points changes the gradient by 21%.", "At Ca1, Ca2, Ca3, Ag1 and Ag2, a coarser mesh of k-points may change the gradient by up to a quarter, or by 0.04 × 10²¹ V/m² where it is small.", "The remaining notes are on the crystal's structure and ground state.", "The crystal's relaxation began in space group P2/m with 12 atoms in the primitive cell, and ended within 0.03 Å of the higher symmetry of space group Cmmm."]}, "run_times": {"this_property": ["r²SCAN single point with electric field gradients, 2 runs (12 atoms): 18 s (300 k-points) and 29 s (576 k-points) on 16 vCPUs (AMD EPYC)."]}}